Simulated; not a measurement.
{"formula": "Mg3O(OH)4", "space_group": "P-3m1", "property": "refractive index and optical absorption", "method": {"name": "r²SCAN+rVV10 by independent particles, moved to HSE06's gap, without excitons, local fields, phonons or spin–orbit coupling", "program": "dft", "known_error": "In our tests on 54 crystals with direct gaps over 1.2 eV, it missed the refractive index measured below the gap by 3% on average, while Abbe numbers were about a quarter too high, and absorption near the edge was often only half the measured."}, "notes": ["Local fields would lower the index and the absorption most for light polarised perpendicular to its layers. In our tests on four layered semiconductors, that index less the one within the layers was 0.2 to 0.6 too high, so a large birefringence may be half the real one, and a small one many times too small or of the wrong sign.", "The remaining notes are on the crystal's structure and ground state.", "The gap in r²SCAN+rVV10 is typically 20 to 30% too narrow, by our tests."], "structure": {"cell": {"a": 3.078, "c": 11.932}, "sites": [["Mg", "1a", 0, 0, 0], ["Mg", "2d", "1/3", "2/3", 0.3988], ["O", "1b", 0, 0, 0.5], ["O", "2d", "1/3", "2/3", 0.0878], ["O", "2d", "1/3", "2/3", 0.6889], ["H", "2d", "1/3", "2/3", 0.1681], ["H", "2d", "1/3", "2/3", 0.7693]], "relaxed_in": "r²SCAN+rVV10", "starting_structure": "a calculated one from the Materials Project"}, "values": {"refractive_index_at_long_wavelengths": 1.58, "electronic_permittivity": 2.51, "refractive_index_at_589_nm": 1.6, "refractive_index_at_589_nm_by_polarisation": {"across c": 1.59, "along c": 1.62}, "birefringence_at_long_wavelengths": 0.034, "birefringence_at_589_nm": 0.032, "abbe_number": 68, "onset_of_direct_absorption_at_1_per_μm_eV": 5.88, "onset_above_band_gap_eV": 0.04, "onset_of_direct_absorption_at_10_per_μm_eV": 6.98, "direct_absorption_at_589_nm_per_μm": 0, "efficiency_of_an_ideal_solar_cell_0.5_μm_thick_by_direct_absorption_percent": 0.0}, "ground_state": {"method": "r²SCAN+rVV10", "program": "dft", "energy_above_hull_meV_per_atom": 17, "magnetic_order": "none"}, "notes_on_the_results": {"notes": ["Every transition is moved up by 1.10 eV, which makes the least direct gap 5.84 eV, as in HSE06. That is also its band gap.", "The transition across r²SCAN+rVV10's least direct gap, at Γ, is allowed: its Kane energy 2|p|²/m is 2.27 eV, as a mean over polarisations (3.4 across c and 0.00 along c). That is summed over the 2 transitions within about 0.03 eV of the lowest.", "Some polarisation reaches 1 per μm at 5.86 eV, and at 6.83 eV all of them do, a spread of 0.96 eV. By axis, it is first reached at 5.86 eV across c and 6.83 eV along c.", "Up to 13 eV, the mean ε₂, smoothed by 0.1 eV, has a peak of 2.2 at 11.5 eV.", "The onsets share the error of HSE06's gap. In our tests on crystals other than halides to which it gave 4 to 6 eV, HSE06 missed 14 measured band gaps by 0.4 eV on average, nearly always too narrow, and 28 edges of absorption by as much, either way."]}, "run_times": {"this_property": ["HSE06 single point (12 atoms, 72 k-points): 7 s on 16 vCPUs (AMD EPYC).", "r²SCAN+rVV10 single point with independent-particle optics (12 atoms, 225 k-points, 59 bands, k·p interpolation between the k-points): 23 s on 4 vCPUs (Intel Xeon).", "r²SCAN+rVV10 single point with independent-particle optics (12 atoms, 225 k-points, 1 k-point for the optics, 19 empty bands): 12 s on 4 vCPUs (Intel Xeon).", "Together these used 4.2 vCPU-minutes."]}}